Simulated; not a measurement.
{"series": "Capture at the levels of Al_Ga–N_i in wurtzite GaN", "what_changes": "the charge", "about": "These values are gathered from the members' own records, and the series may have further members that aren't given here. A pair of members is compared in the methods that have both. The methods disagree on it if two put it in opposite orders, each by more than any stated margin, and it's otherwise too close to tell if one is within that margin. Signs are counted likewise. A percentage is null where the mean size is within the margin. Agreement between methods doesn't show that they're right.", "quantities": [{"quantity": "the level above the valence band, in eV", "methods_and_checks": ["DFT, in supercells of 120 to 224 sites, with the screened hybrid HSE06, r²SCAN with 1/ε∞ of exact exchange (DD-r²SCAN), the middle-range hybrid HISS and plain r²SCAN. Each has its own band edges and its own curves, along the line between the two charges' minima. A small v is a vacancy. HSE06's levels passed their lab check, missing 55 measured ones, mostly in Si, Ge and GaN, by 0.13 eV on average (10% of the gap), while HISS's and r²SCAN's failed it. HSE06's differences within a host missed by 0.14 eV, nearly their own mean size, its only three in oxides were about 0.4 eV too shallow, and no gate oxide or silicon nitride was checked."], "members": [{"member": "(+3/+2)", "note": "Its own record has further notes. It's outside the gap in r²SCAN.", "HSE06": 0.14, "DD-r²SCAN": 0.26, "HISS": 0.34}, {"member": "(+2/+1)", "note": "Its own record has further notes. It's outside the gap in r²SCAN.", "HSE06": 0.35, "DD-r²SCAN": 0.43, "HISS": 0.58}, {"member": "(+1/0)", "HSE06": 1.93, "DD-r²SCAN": 2.2, "HISS": 2.29, "r²SCAN": 1.41}, {"member": "(0/-1)", "note": "Its own record has further notes.", "HSE06": 2.39, "DD-r²SCAN": 2.67, "HISS": 2.83, "r²SCAN": 1.85}]}, {"quantity": "the mean of the two charges' relaxation energies, in eV", "methods_and_checks": ["DFT, in supercells of 120 to 224 sites, with the screened hybrid HSE06, r²SCAN with 1/ε∞ of exact exchange (DD-r²SCAN), the middle-range hybrid HISS and plain r²SCAN. Each has its own band edges and its own curves, along the line between the two charges' minima. A small v is a vacancy. These missed their lab check: 20 in HSE06, mostly in GaN, were too large by 0.17 eV on average (53% of their mean), as an offset and not a factor, though changes within a host were good to 28%."], "members": [{"member": "(+3/+2)", "note": "Its own record has further notes.", "HSE06": 1.16, "DD-r²SCAN": 1.16, "HISS": 1.36, "r²SCAN": 0.88}, {"member": "(+2/+1)", "note": "Its own record has further notes. DD-r²SCAN's and r²SCAN's rest on an extended curve.", "HSE06": 1.33, "DD-r²SCAN": 1.37, "HISS": 1.53, "r²SCAN": 1.12}, {"member": "(+1/0)", "HSE06": 0.81, "DD-r²SCAN": 0.81, "HISS": 0.87, "r²SCAN": 0.74}, {"member": "(0/-1)", "note": "Its own record has further notes.", "HSE06": 1.1, "DD-r²SCAN": 1.14, "HISS": 1.21, "r²SCAN": 1.02}], "agreement": {"margin": 0.03, "all methods": {"on_each_member's_sign": {"agree": 4, "disagree": 0}, "on_each_pair's_order": {"agree": 5}}, "DD-r²SCAN against HSE06": {"on_each_member's_sign": {"agree": 4, "disagree": 0}, "on_each_pair's_order": {"agree": 5, "disagree": 0}, "mean_difference": 0.02, "mean_absolute_difference_as_percent_of_the_mean_size": 1.8, "mean_absolute_difference_in_changes_between_members_as_percent_of_their_mean_size": 9.9}, "HISS against HSE06": {"on_each_member's_sign": {"agree": 4, "disagree": 0}, "on_each_pair's_order": {"agree": 6, "disagree": 0}, "mean_difference": 0.142, "mean_absolute_difference_as_percent_of_the_mean_size": 13.0, "mean_absolute_difference_in_changes_between_members_as_percent_of_their_mean_size": 31.5}, "r²SCAN against HSE06": {"on_each_member's_sign": {"agree": 4, "disagree": 0}, "on_each_pair's_order": {"agree": 5}, "mean_absolute_difference_as_percent_of_the_mean_size": 14.5, "mean_absolute_difference_in_changes_between_members_as_percent_of_their_mean_size": 46.9}}}, {"quantity": "the classical barrier to capturing an electron, in eV, where the level is in the gap and the curves give one under 2.5", "methods_and_checks": ["DFT, in supercells of 120 to 224 sites, with the screened hybrid HSE06, r²SCAN with 1/ε∞ of exact exchange (DD-r²SCAN), the middle-range hybrid HISS and plain r²SCAN. Each has its own band edges and its own curves, along the line between the two charges' minima. A small v is a vacancy. These missed their lab check: half of 16 in HSE06 were 0.12 to 2.3 eV where the measured activation energy is under 0.09, so a high one doesn't show that the real capture is slow."], "members": [{"member": "(+3/+2)", "note": "Its own record has further notes. HSE06's is 0.9 to 1.5, by where the extension begins."}, {"member": "(+2/+1)", "note": "Its own record has further notes. HSE06's is not found, as the level stops moving."}, {"member": "(+1/0)", "HSE06": 0.07, "r²SCAN": 0.02}, {"member": "(0/-1)", "note": "Its own record has further notes.", "HSE06": 0.02, "DD-r²SCAN": 0.0, "HISS": 0.01, "r²SCAN": 0.09}]}, {"quantity": "the classical barrier to capturing a hole, in eV, where the level is in the gap and the curves give one under 2.5", "methods_and_checks": ["DFT, in supercells of 120 to 224 sites, with the screened hybrid HSE06, r²SCAN with 1/ε∞ of exact exchange (DD-r²SCAN), the middle-range hybrid HISS and plain r²SCAN. Each has its own band edges and its own curves, along the line between the two charges' minima. A small v is a vacancy. These missed their lab check: half of 16 in HSE06 were 0.12 to 2.3 eV where the measured activation energy is under 0.09, so a high one doesn't show that the real capture is slow."], "members": [{"member": "(+3/+2)", "note": "Its own record has further notes."}, {"member": "(+2/+1)", "note": "Its own record has further notes. DD-r²SCAN's rests on an extended curve."}, {"member": "(+1/0)"}, {"member": "(0/-1)", "note": "Its own record has further notes. HSE06's, DD-r²SCAN's, HISS's and r²SCAN's rest on an extended curve."}]}]}